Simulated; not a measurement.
{"formula": "LiCe2I6", "space_group": "P-1", "property": "magnetic ground state among collinear orders", "method": {"name": "r²SCAN+rVV10", "program": "dft", "known_error": "On compounds of Ce, Yb and the actinides in our tests, it told rightly whether a magnet has a net moment or is an antiferromagnet in 29 of 41, and gave moments to 30 of 43 that have no magnetic order. Its competing phases and elements may have used any of our builds. Put on one zero, their energies agreed within 0.13 meV per atom in nine of ten, but about one magnetic run in fifty ended in another state."}, "notes": ["The moments are spins alone, and a site's is that within a sphere whose radius is about 0.4 of its atom's shortest bond.", "A label such as Ce1 counts that element's sites, in the structure's order.", "The values with spin–orbit coupling rest on a further run, with no atom moved and the spins started along c. All the others leave it out. A small change in Ce's spin doesn't show that the coupling matters little.", "r²SCAN leaves the 4f electron of trivalent Ce at the Fermi level, which can make an insulator a metal. A partly filled 4f shell has several states in r²SCAN, and a calculation can end in one that is up to 0.1 eV per atom above the lowest.", "Beside the open 4f shell of trivalent Ce, Eu or Yb, the gap in r²SCAN+rVV10 usually opens at the 4f levels, and was 4 to 8 times too narrow in our tests on five oxides.", "The moment on Ce is the spin alone, without the orbital moment, which opposes the spin and is usually larger."], "caution": "Some of these results are doubtful; see the notes after them.", "structure": {"cell": {"a": 8.483, "b": 8.705, "c": 11.292, "alpha": 112.44, "beta": 95.59, "gamma": 105.09}, "sites": [["Li", "2i", 0.0043, 0.2523, 0.0052], ["Ce", "2i", 0.3209, 0.753, 0.3112], ["Ce", "2i", 0.3221, 0.2222, 0.3163], ["I", "2i", 0.0271, 0.9078, 0.3037], ["I", "2i", 0.0512, 0.4153, 0.3065], ["I", "2i", 0.2586, 0.5728, 0.0103], ["I", "2i", 0.2604, 0.0714, 0.0145], ["I", "2i", 0.365, 0.9058, 0.6312], ["I", "2i", 0.387, 0.4151, 0.6398]], "relaxed_in": "r²SCAN+rVV10", "starting_structure": "a calculated one from the Alexandria database"}, "values": {"magnetic_order": "ferromagnetic", "kind_of_order_is_decided_in_this_method": false, "net_moment_μB_per_formula_unit": 3.0, "magnetisation_T": 0.096, "site_moments_μB": {"Ce1": 1.3, "Ce2": 1.31}, "with_spin_orbit": {"sizes_of_spin_moments_μB": {"Ce": 1.29}, "net_spin_moment_μB_per_formula_unit": 2.98}, "without_it_on_the_same_k_points": {"sizes_of_spin_moments_μB": {"Ce": 1.31}, "net_spin_moment_μB_per_formula_unit": 3.0}, "list_of_orders_from_another_structure_or_filling": [{"order": "spins opposed in half of the Ce–Ce pairs at 4.43 Å, 1/4 at 4.77 Å, all at 7.17 Å and half at 7.44 Å", "energy_meV_per_magnetic_atom": -49}, {"order": "spins opposed in none of the Ce–Ce pairs at 4.43 Å, none at 4.77 Å, all at 7.17 Å and none at 7.44 Å", "energy_meV_per_magnetic_atom": -0.2}, {"order": "parallel spins", "energy_meV_per_magnetic_atom": 0}, {"order": "spins opposed in none of the Ce–Ce pairs at 4.43 Å, all at 4.77 Å, all at 7.17 Å and none at 7.44 Å", "energy_meV_per_magnetic_atom": 4.4}, {"order": "spins opposed in all of the Ce–Ce pairs at 4.43 Å, half at 4.77 Å, all at 7.17 Å and none at 7.44 Å", "energy_meV_per_magnetic_atom": 23}]}, "ground_state": {"method": "r²SCAN+rVV10", "program": "dft", "energy_above_hull_meV_per_atom": 48}, "notes_on_the_results": {"notes": ["By their coarse meshes of k-points, the list's energies can be several meV off.", "The crystal's relaxation began in space group C2/m with 9 atoms in the primitive cell, and didn't keep that symmetry.", "The magnetic order is undecided, since an order that lay near or below parallel spins in rougher runs has no final run on this structure. The values are for the lowest that has one.", "This is the lowest state found from 19 collinear starts. The list's distances and energies, per Ce, are from rougher runs with fewer k-points, on the structure to which parallel spins first relaxed. With the two compared states relaxed and with the full k-points, the best other state (spins opposed in none of the pairs at 4.43 Å, all at 4.77 Å, all at 7.17 Å and all at 7.44 Å) lies 1.3 meV per Ce higher. The list leaves out further states, from +4.5 up. In the list, the states at −0.2, 0, +4.4 and +23 are metals.", "Parallel spins gain 77 meV per Ce by a distortion that changes the crystal's symmetry, to which an opposed order led. Much of that gain may come from another filling of the f orbitals, and not from the atoms' moves.", "Another order, which lay 0.2 meV per Ce below parallel spins in the rougher runs, has no final run on this state's structure. So their lead may be smaller.", "The list is from before parallel spins gained 77 meV per Ce, so its differences hold much of that gain, and aren't couplings of the spins."]}}